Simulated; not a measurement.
{"material": "amorphous Hf₇₄Al₁₈La₈ oxynitride with 25% N", "nominal_atomic_percent": {"Al": 6.76, "Hf": 27.8, "La": 3.01, "N": 15.61, "O": 46.83}, "how_its_cells_were_made": "The learned potential PET-MAD-S 1.6 cooled 6 melts of about 101 atoms (starting temperature 4400 to 4500 K) at 97 to 99 K/ps, with its pressure corrected to DFT's, to 45% of their starting temperature, and then to 300 K in a few ps. VASP, in r²SCAN+rVV10 without spin, then relaxed each glass's atoms and volume at 0 K. Springs kept the hot anions from pairing. So fast a quench leaves more disorder than a real glass has, and the composition may really crystallise or unmix.", "cell": "Number 6 of 6. One cell's values scatter about the glass's.", "atoms_in_the_cell": {"Al": 6, "Hf": 27, "La": 3, "N": 15, "O": 45}, "structure": {"method": "A learned potential's quench, last relaxed in r²SCAN+rVV10 by our DFT code.", "cubic_cell_side_angstrom": 10.723, "positions_angstrom": {"Al": [[3.23, 0.8, 6.2], [8.01, 8.57, 3.52], [0.39, 10.16, 5.41], [7.04, 3.81, 7.85], [2.68, 10.53, 3.57], [4.75, 7.92, 2.77]], "Hf": [[6.04, 0.51, 9.45], [8.92, 6.2, 8.84], [1.39, 10.54, 8.31], [3.56, 3.3, 7.57], [10.2, 10.18, 2.23], [6.09, 4.41, 2.63], [8.72, 4.28, 5.27], [10.63, 1.43, 10.53], [8.94, 9.59, 9.23], [1.25, 7.41, 8.62], [7.44, 3.14, 0.06], [9.16, 1.06, 6.85], [6.58, 9.61, 6.5], [10.37, 7.19, 0.88], [6.17, 2.3, 5.17], [4.18, 8.03, 8.33], [9.39, 7.96, 6.31], [1.59, 5.41, 6.34], [1.73, 4.76, 10.1], [6.64, 7.75, 0.35], [0.04, 6.53, 3.91], [2.74, 8.2, 5.38], [10.11, 3.56, 2.03], [4.67, 5.34, 10.44], [1.37, 2.65, 4.72], [2.85, 9.61, 0.44], [2.91, 5.06, 3.12]], "La": [[6.18, 0.17, 2.21], [3.33, 2.36, 1.12], [5.93, 6.12, 5.8]], "N": [[2.61, 9.01, 9.17], [7.87, 2.68, 6.44], [9.28, 9.97, 5.91], [2.73, 3.88, 5.72], [3.79, 9.06, 3.81], [10.72, 5.6, 2.09], [8.59, 7.43, 10.54], [2.84, 1.33, 4.52], [0.17, 6.12, 9.91], [2.73, 7.01, 7.13], [10.64, 8.88, 8.34], [6.8, 4.37, 4.56], [10.13, 0.8, 8.63], [2.05, 6.43, 4.4], [2.11, 9.98, 6.33]], "O": [[4.7, 1.85, 6.53], [0.18, 1.33, 5.81], [7.64, 4.69, 9.4], [4.5, 0.39, 10.69], [1.69, 4.38, 8.13], [3.08, 5.13, 1.08], [6.58, 8.29, 2.48], [9.59, 3.07, 3.87], [9.72, 10.25, 0.26], [4.76, 6.24, 3.45], [10.52, 1.4, 1.9], [6.37, 0.26, 5.16], [2.55, 1.51, 7.73], [9.6, 8.06, 2.79], [1.18, 3.09, 0.28], [0.1, 4.74, 5.19], [6.93, 9.56, 10.29], [8.35, 10.24, 2.97], [2.88, 0.25, 1.92], [8.07, 7.95, 7.9], [7.97, 5.26, 7.05], [5.6, 6.99, 9.44], [5.2, 9.89, 8.1], [5.36, 4.39, 7.4], [1.05, 8.7, 1.14], [7.99, 4.04, 1.84], [8.99, 6.42, 4.87], [0.88, 10.2, 3.69], [4.92, 8.22, 6.34], [4.26, 3.65, 3.08], [3.06, 6.39, 9.64], [5.51, 3.59, 0.68], [4.41, 8.39, 1.06], [0.46, 8.21, 5.29], [1.53, 3.5, 2.91], [1.7, 0.5, 10.28], [7.19, 1.2, 0.4], [7.37, 8.23, 5.16], [7.63, 10.71, 7.97], [3.64, 3.71, 9.63], [5.96, 5.99, 1.15], [9.45, 3.05, 0.03], [10.5, 6.4, 7.35], [6.53, 2.44, 8.95], [6.25, 2.16, 3.16]]}}, "density": {"method": "The volume that VASP's r²SCAN+rVV10 gave after the learned potential's quench.", "known_error": "It was 4% from the measured density (root mean square) in 45 oxide glasses and dense films.", "g_per_cm3": 8.52}, "thermal_conductivity": {"method": "Calculated by the harmonic theory of Allen and Feldman, in r²SCAN+rVV10 without spin, by our plane-wave PAW DFT code. That relaxed the cell's atoms again at its volume, to 0.003 eV/Å, and found its force constants by perturbation theory, at 500 eV and Γ. They were interpolated to 4×4×4 wavevectors, with the long-ranged forces of the Born charges. A mode's diffusivity sums its couplings to the others by the heat flux, and we gave that sum's delta function a Gaussian's standard deviation of 1.2 meV, which is four spacings of the lower half of the modes. The modes have Bose–Einstein statistics, and the structure is frozen at every temperature. Anharmonicity, the long free paths of sound waves, any electrons' heat and a film's interfaces are left out.", "known_error": "It usually reads low, and it failed its check on films. For about 55 bulk oxide glasses at room temperature, it gave a median 0.8 of the measured value, and 0.65 to 1.1 for eight in ten. About a quarter of those were measured as diffusivities, which we multiplied by our own heat capacities. For 19 oxide and nitride films the median was 0.8 too, but that range was 0.5 to 1.6, and it predicted the changes between one laboratory's films no better than assuming none. In–Zn and In–Ga–Zn oxides read 0.45 to 0.75, and no oxide of Hf or Zr could be checked. Other temperatures are nearly unchecked, and the cold values can be much lower still, as Si₃N₄'s was at 100 K.", "cautions": ["Some of these results are doubtful; see the notes after them."], "at_300_k_w_per_m_k": 0.784, "along_x_y_and_z_at_300_k_w_per_m_k": [0.764, 0.801, 0.786], "by_temperature_w_per_m_k": {"100 K": 0.378, "150 K": 0.523, "200 K": 0.637, "250 K": 0.722, "300 K": 0.784, "400 K": 0.862, "500 K": 0.906, "600 K": 0.933}, "notes_on_the_results": {"cautions": ["In this cell, some interpolated modes away from Γ are imaginary, and are left out."]}}, "dielectric_response": {"method": "Perturbation theory in r²SCAN+rVV10 by our DFT code, on a shifted 2×2×2 mesh, with the ions' part from the harmonic modes at Γ. One soft mode can dominate that part in a cell.", "known_error": "These weren't themselves checked against measurements. In 356 oxide cells both constants were a median 2% above those of a method in VASP, whose static constant erred by about 25% against measured oxides. That one was 1.6 to 1.8 times too high for five of nine films with much La or Zr, and only 0.4 to 0.6 of the four highest measured constants, those of Nb₂O₅, SrTa₂O₆, LaLuO₃ and a bismuth borate.", "electronic_dielectric_constant": 4.82, "static_dielectric_constant": 20.7, "mean_born_charges_e": {"Al": 2.86, "Hf": 4.81, "La": 4.39, "N": -3.04, "O": -2.54}}, "run_times": ["r²SCAN+rVV10 relaxation, perturbation theory with a field and Allen–Feldman sums in our DFT code (96 atoms): 927 s on 16 vCPUs (AMD EPYC)."]}